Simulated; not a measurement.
{"formula": "AsTeAt", "space_group": "P3m1", "property": "refractive index and optical absorption", "method": {"name": "r²SCAN+rVV10 by independent particles, moved to HSE06's gap, without excitons, local fields, phonons or spin–orbit coupling", "program": "dft", "known_error": "In our test on PbTe, whose gap spin–orbit coupling nearly closes, this method falsely made it a solar cell of 28% efficiency."}, "notes": ["Local fields would lower the index and the absorption most for light polarised perpendicular to its layers. In our tests on four layered semiconductors, that index less the one within the layers was 0.2 to 0.6 too high, so a large birefringence may be half the real one, and a small one many times too small or of the wrong sign.", "The onsets share the error of HSE06's gap. We have no test against measurement on compounds of Po or At, and in our tests on 56 of Tl, Pb or Bi, HSE06 without spin–orbit coupling missed the measured gap by 0.5 eV on average, and was usually too wide.", "Coordinates of k are in the reciprocal axes of the conventional cell.", "The remaining notes are on the crystal's structure and ground state.", "Nearly all the compounds of At from which the hull is built are copies of like elements' compounds, so a missing competing phase is likelier than usual.", "Spin–orbit coupling, left out unless a result names it, is strong in At. In our r²SCAN tests it raised four astatides' formation energies by 0.2 eV per At atom, lowered KAtF₄'s by as much, and narrowed the astatides' gaps by up to 0.9 eV.", "The ground state's two gaps alone don't show whether spin–orbit coupling has inverted the bands.", "Without spin–orbit coupling, a narrow gap in r²SCAN+rVV10 of a compound of Sb, Te, Hg or Tl can be too wide as well as too narrow.", "With spin–orbit coupling a gap in r²SCAN+rVV10 is usually too narrow, unless the bands are inverted, so it needn't be nearer the real one than the gap without."], "caution": "Some of these results are doubtful; see the notes after them.", "values": {"refractive_index_at_long_wavelengths": 4.39, "electronic_permittivity": 19.2, "refractive_index_at_589_nm": 5.22, "refractive_index_at_589_nm_by_polarisation": {"across c": 5.21, "along c": 5.52}, "birefringence_at_long_wavelengths": 0.522, "birefringence_at_589_nm": 0.306, "abbe_number": null, "onset_of_direct_absorption_at_1_per_μm_eV": 1.32, "onset_above_band_gap_eV": 0.15, "onset_of_direct_absorption_at_10_per_μm_eV": 1.44, "direct_absorption_at_589_nm_per_μm": 51, "efficiency_of_an_ideal_solar_cell_0.5_μm_thick_by_direct_absorption_percent": 28.6}, "structure": {"cell": {"a": 4.092, "c": 6.821}, "sites": [["As", "1a", 0, 0, 0], ["Te", "1b", "1/3", "2/3", 0.2228], ["At", "1c", "2/3", "1/3", 0.7037]], "relaxed_in": "r²SCAN+rVV10", "starting_structure": "a guess, made by putting other elements into another crystal's structure, with its cell estimated from like compounds, by learned potentials and a fit to DFT's volumes"}, "ground_state": {"method": "r²SCAN+rVV10", "program": "dft", "energy_above_hull_meV_per_atom": 9, "magnetic_order": "none"}, "notes_on_the_results": {"notes": ["Spin–orbit coupling takes much of HSE06's gap, so this spectrum, which lacks it, may be far from the real one.", "Every transition is moved up by 0.27 eV, which makes the least direct gap 1.32 eV, as in HSE06. The band gap in HSE06 is 1.18 eV, and without phonons nothing is absorbed between the two.", "The transition across r²SCAN+rVV10's least direct gap, at a point near k = (0.16, 0, 0.2), is allowed: its Kane energy 2|p|²/m is 2.47 eV, as a mean over polarisations (2.6 across c and 2.2 along c).", "Up to 8 eV, the mean ε₂, smoothed by 0.1 eV, has peaks of 30 at 2.8 eV, 3.3 at 6.7 eV and 2.9 at 7.3 eV.", "Light of 589 nm lies above the direct gap, so the index there is the real part of a complex one, which we haven't tested and which can change fast with the wavelength. The mean index doesn't rise from 656 nm to 486, where it is 5.66 and 4.61, so it has no Abbe number.", "Sunlight (AM1.5G) offers 41.1 mA/cm² above the band gap of 1.18 eV, of which a film 500 nm thick on a mirror, with no reflection at its front, absorbs 35.3 by direct transitions. With only the radiative loss of a perfect absorber with that gap, a film's efficiency would be 28.6%.", "Spin–orbit coupling, which is left out, narrows the least direct gap by 0.62 eV, and may move the onsets by as much. A solar cell's efficiency could be far from this one.", "Spin–orbit coupling may invert these bands, which would make this spectrum's edge false.", "The remaining notes are on the crystal's structure and ground state.", "The crystal lies 9 meV per atom above another structure of this formula, one built by analogy with a form of AsSeI, in space group P2_1/m."]}, "run_times": {"this_property": ["HSE06 single point with band energies (3 atoms, 196 k-points, bands at 6 k-points): 48 s on 16 vCPUs (Intel Xeon).", "r²SCAN+rVV10 single point with independent-particle optics, 2 runs (3 atoms, 375 k-points): 28 s (1 k-point for the optics, 6 empty bands) and 6.4 min (18 empty bands, k·p interpolation between the k-points) on 4 vCPUs (Intel Xeon).", "Together these used 40 vCPU-minutes."]}}